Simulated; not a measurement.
{"material": "amorphous Ti₃₉Hf₃₇Zr₂₄ oxide", "nominal_atomic_percent": {"Hf": 12.33, "O": 66.67, "Ti": 13.0, "Zr": 8.0}, "how_its_cells_were_made": "The learned potential PET-MAD-S 1.6 cooled 6 melts of about 100 atoms (starting temperature 4000 to 4500 K) at 87 to 99 K/ps, with its pressure corrected to DFT's, to 45% of their starting temperature, and then to 300 K in a few ps. VASP, in r²SCAN+rVV10 without spin, then relaxed each glass's atoms and volume at 0 K. Springs kept the hot anions from pairing. So fast a quench leaves more disorder than a real glass has, and the composition may really crystallise or unmix.", "cell": "Number 1 of 6. One cell's values scatter about the glass's.", "atoms_in_the_cell": {"Hf": 12, "O": 66, "Ti": 13, "Zr": 8}, "structure": {"method": "A learned potential's quench, last relaxed in r²SCAN+rVV10 by our DFT code.", "cubic_cell_side_angstrom": 10.559, "positions_angstrom": {"Hf": [[9.26, 6.41, 4.21], [0.93, 5.59, 1.8], [7.87, 1.43, 10.18], [5.93, 6.43, 2.48], [5.69, 6.58, 9.5], [8.71, 4.03, 1.26], [4.34, 4.6, 7.21], [4.96, 3.88, 0.77], [8.29, 8.8, 1.63], [3.87, 9.55, 8.02], [0.36, 3.61, 4.29], [2.77, 1.48, 5.69]], "O": [[0.25, 7.05, 2.97], [3.71, 8.34, 10.1], [2.31, 8.09, 7.76], [1.0, 9.3, 10.03], [7.21, 10.18, 0.37], [9.66, 8.28, 7.91], [7.57, 5.88, 9.53], [4.25, 2.3, 2.17], [3.99, 7.32, 2.54], [4.45, 0.2, 9.74], [6.33, 7.84, 0.88], [1.92, 6.91, 0.64], [9.14, 8.38, 10.43], [6.73, 5.66, 4.35], [4.58, 9.96, 1.66], [4.02, 3.26, 4.95], [3.61, 2.55, 10.14], [10.38, 5.15, 5.5], [6.42, 0.81, 4.87], [6.18, 3.76, 6.4], [8.85, 0.01, 5.67], [8.01, 7.13, 2.68], [2.26, 5.31, 6.76], [3.73, 0.19, 4.55], [6.79, 2.11, 8.43], [6.99, 9.09, 6.48], [2.69, 0.28, 7.28], [1.83, 4.87, 3.52], [3.79, 2.68, 7.47], [9.98, 9.82, 2.33], [5.88, 1.98, 0.22], [8.23, 0.04, 8.58], [1.02, 0.26, 5.15], [2.14, 7.89, 4.85], [1.0, 3.48, 8.76], [8.68, 2.32, 6.84], [4.39, 5.96, 5.62], [7.04, 3.01, 3.73], [9.92, 0.67, 10.47], [9.75, 2.0, 4.28], [8.2, 6.97, 5.93], [0.29, 3.51, 1.36], [9.33, 5.05, 7.85], [9.54, 4.69, 3.1], [4.86, 5.87, 0.59], [3.76, 6.03, 8.69], [4.43, 8.34, 6.46], [5.25, 0.48, 7.46], [0.9, 2.83, 6.18], [8.46, 3.36, 9.89], [8.33, 2.03, 1.62], [4.8, 4.67, 2.94], [9.82, 5.69, 0.55], [2.04, 1.04, 0.83], [6.85, 4.69, 1.48], [1.92, 9.36, 2.18], [2.72, 4.24, 1.17], [7.26, 10.09, 2.86], [6.1, 5.94, 7.54], [0.83, 6.13, 8.82], [9.84, 8.35, 4.83], [5.81, 8.06, 4.0], [0.11, 0.4, 7.73], [1.96, 2.35, 3.8], [5.85, 8.54, 8.91], [5.44, 4.09, 9.13]], "Ti": [[10.13, 1.33, 6.22], [4.92, 1.93, 8.76], [5.68, 9.35, 10.55], [3.12, 8.21, 1.37], [8.79, 8.69, 6.33], [9.95, 9.91, 8.96], [3.18, 3.62, 3.27], [0.66, 10.29, 0.9], [2.35, 7.04, 9.28], [2.95, 7.12, 6.17], [5.88, 4.01, 4.55], [0.6, 4.61, 7.36], [3.97, 1.07, 0.89]], "Zr": [[7.51, 4.14, 8.1], [0.89, 9.2, 3.98], [5.35, 9.98, 3.78], [6.13, 7.21, 5.86], [9.43, 6.64, 9.36], [1.59, 2.92, 10.54], [8.05, 1.29, 3.54], [7.15, 0.72, 6.83]]}}, "density": {"method": "The volume that VASP's r²SCAN+rVV10 gave after the learned potential's quench.", "known_error": "It was 4% from the measured density (root mean square) in 45 oxide glasses and dense films.", "g_per_cm3": 6.42}, "thermal_conductivity": {"method": "Calculated by the harmonic theory of Allen and Feldman, in r²SCAN+rVV10 without spin, by our plane-wave PAW DFT code. That relaxed the cell's atoms again at its volume, to 0.003 eV/Å, and found its force constants by perturbation theory, at 500 eV and Γ. They were interpolated to 4×4×4 wavevectors, with the long-ranged forces of the Born charges. A mode's diffusivity sums its couplings to the others by the heat flux, and we gave that sum's delta function a Gaussian's standard deviation of 1.2 meV, which is four spacings of the lower half of the modes. The modes have Bose–Einstein statistics, and the structure is frozen at every temperature. Anharmonicity, the long free paths of sound waves, any electrons' heat and a film's interfaces are left out.", "known_error": "It usually reads low, and it failed its check on films. For about 55 bulk oxide glasses at room temperature, it gave a median 0.8 of the measured value, and 0.65 to 1.1 for eight in ten. About a quarter of those were measured as diffusivities, which we multiplied by our own heat capacities. For 19 oxide and nitride films the median was 0.8 too, but that range was 0.5 to 1.6, and it predicted the changes between one laboratory's films no better than assuming none. In–Zn and In–Ga–Zn oxides read 0.45 to 0.75, and no oxide of Hf or Zr could be checked. Other temperatures are nearly unchecked, and the cold values can be much lower still, as Si₃N₄'s was at 100 K.", "at_300_k_w_per_m_k": 0.927, "along_x_y_and_z_at_300_k_w_per_m_k": [0.938, 0.916, 0.926], "by_temperature_w_per_m_k": {"100 K": 0.414, "150 K": 0.602, "200 K": 0.746, "250 K": 0.851, "300 K": 0.927, "400 K": 1.02, "500 K": 1.08, "600 K": 1.11}}, "dielectric_response": {"method": "Perturbation theory in r²SCAN+rVV10 by our DFT code, on a shifted 2×2×2 mesh, with the ions' part from the harmonic modes at Γ. One soft mode can dominate that part in a cell.", "known_error": "These weren't themselves checked against measurements. In 356 oxide cells both constants were a median 2% above those of a method in VASP, whose static constant erred by about 25% against measured oxides. That one was 1.6 to 1.8 times too high for five of nine films with much La or Zr, and only 0.4 to 0.6 of the four highest measured constants, those of Nb₂O₅, SrTa₂O₆, LaLuO₃ and a bismuth borate.", "electronic_dielectric_constant": 4.86, "static_dielectric_constant": 22.0, "mean_born_charges_e": {"Hf": 5.21, "O": -2.55, "Ti": 4.84, "Zr": 5.36}}, "run_times": ["r²SCAN+rVV10 relaxation, perturbation theory with a field and Allen–Feldman sums in our DFT code (99 atoms): 694 s on 16 vCPUs (AMD EPYC)."]}